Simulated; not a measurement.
{"series": "Layers of Ru*, on the faces of conductors", "what_changes": "the face", "about": "These values are gathered from the members' own records, and the series may have further members that aren't given here. A pair of members is compared in the methods that have both. The methods disagree on it if two put it in opposite orders, each by more than any stated margin, and it's otherwise too close to tell if one is within that margin. Signs are counted likewise. A percentage is null where the mean size is within the margin. Agreement between methods doesn't show that they're right.", "quantities": [{"quantity": "the rise in the mean energy of a copy from a lone one to 5 a nm², with the layer's energy taken as linear between the calculated counts, in eV", "methods_and_checks": ["Plane-wave PAW DFT. rev-vdW-DF2 made the structures and vibrations, from starts that learned potentials proposed, and r²SCAN+rVV10, optB88-vdW and RPBE are single points on those structures. optB88-vdW is close kin to rev-vdW-DF2, so their agreement shows little. RPBE has no dispersion, so it binds large fragments too weakly, to the slab and to each other. A star marks what is adsorbed. Energies are electronic, with no zero-point energy unless they say so. PET-MAD ran with D3 dispersion. Each layer is the lowest that was found with every copy whole and touching the slab, and with no atom of the slab over about 1.8 Å from its site. It has to repeat with the cell, so an order that doesn't fit is missed. Copies may not come within bonding distance, of about 1.25 single bonds, except by metal, Si or B atoms, or as bare P. Nothing here tests a layer against breaking up, or against a compound of the film. Against the 7 densest layers seen in vacuum on Ru and Rh, the mean absolute error was 0.10 of a layer (17% of the mean size) in rev-vdW-DF2, 0.14 (23%) in r²SCAN+rVV10, 0.10 (17%) in optB88-vdW and 0.08 (14%) in RPBE. Ours end where one more molecule binds by under 30 kT, partly at assumed temperatures, and Cl's and Br's were 56% and 31% too dense in rev-vdW-DF2, though slow sticking may limit the measured ones. Against 2 measured falls of binding with coverage on Ru, the mean absolute error was 0.18 eV (41% of the mean size) in rev-vdW-DF2, 0.15 (34%) in r²SCAN+rVV10, 0.18 (40%) in optB88-vdW and 0.07 (16%) in RPBE. So rev-vdW-DF2 met our pass mark (20% in the layers, and 0.2 eV and 50% in the falls). No measured case was of a large ligand, or on Mo or a compound."], "members": [{"member": "CsCl-type RuSi(110)", "note": "Its own record lists doubts.", "rev-vdW-DF2": -0.39, "r²SCAN+rVV10": -0.17, "optB88-vdW": -0.35, "RPBE": -0.32}, {"member": "Ru(0001)", "rev-vdW-DF2": -0.48, "r²SCAN+rVV10": -0.46, "optB88-vdW": -0.45, "RPBE": -0.46}, {"member": "Ru(10-11)", "rev-vdW-DF2": -0.25, "r²SCAN+rVV10": -0.27, "optB88-vdW": -0.22, "RPBE": -0.21}, {"member": "Ru(10-15)", "rev-vdW-DF2": -0.38, "r²SCAN+rVV10": -0.36, "optB88-vdW": -0.34, "RPBE": -0.32}, {"member": "RuAl(100)", "note": "Its own record lists doubts.", "rev-vdW-DF2": -0.36, "r²SCAN+rVV10": -0.55, "optB88-vdW": -0.28, "RPBE": -0.2}, {"member": "RuAl(110)", "note": "Its own record lists doubts.", "rev-vdW-DF2": -0.48, "r²SCAN+rVV10": -0.49, "optB88-vdW": -0.48, "RPBE": -0.53}], "agreement": {"margin": 0.03, "all methods but RPBE": {"on_each_member's_sign": {"agree": 6, "disagree": 0}, "on_each_pair's_order": {"agree": 8, "disagree": 5, "too_close_to_tell": 2}}, "all methods": {"on_each_member's_sign": {"agree": 6, "disagree": 0}, "on_each_pair's_order": {"agree": 7, "disagree": 5, "too_close_to_tell": 3}}, "r²SCAN+rVV10 against rev-vdW-DF2": {"on_each_member's_sign": {"agree": 6, "disagree": 0}, "on_each_pair's_order": {"agree": 8, "disagree": 3, "too_close_to_tell": 4}, "mean_difference": 0.00667, "mean_absolute_difference_as_percent_of_the_mean_size": 20.5, "mean_absolute_difference_in_changes_between_members_as_percent_of_their_mean_size": 144.7}, "optB88-vdW against rev-vdW-DF2": {"on_each_member's_sign": {"agree": 6, "disagree": 0}, "on_each_pair's_order": {"agree": 11, "disagree": 0, "too_close_to_tell": 4}, "mean_difference": 0.0367, "mean_absolute_difference_as_percent_of_the_mean_size": 9.4, "mean_absolute_difference_in_changes_between_members_as_percent_of_their_mean_size": 28.9}, "RPBE against rev-vdW-DF2": {"on_each_member's_sign": {"agree": 6, "disagree": 0}, "on_each_pair's_order": {"agree": 10, "disagree": 0, "too_close_to_tell": 5}, "mean_difference": 0.05, "mean_absolute_difference_as_percent_of_the_mean_size": 17.1, "mean_absolute_difference_in_changes_between_members_as_percent_of_their_mean_size": 80.3}}}]}